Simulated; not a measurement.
{"formula": "C13H11BrO5", "space_group": "P-1", "property": "electric field gradients and quadrupole couplings", "method": {"name": "r²SCAN+rVV10", "program": "dft", "known_error": "In our tests on 74 crystals, 83 quadrupole couplings of various elements lay typically 10% from the measured ones, and within 25% four times in five, though small ones can be far off."}, "notes": ["The gradients are for atoms at rest. Vzz is the tensor's principal value of largest size. A coupling is the size of eQVzz/h, for the isotope's tabulated quadrupole moment Q (Stone, IAEA, INDC(NDS)-0833, 2021). A site's number counts its element's sites in the structure's order.", "Our tests had no ²H. Where water or a CH₃, NH₃ or NH₄ group turns, a measured coupling is an average, and can be far smaller.", "The remaining notes are on the crystal's structure and ground state.", "In a crystal of molecules, the gap in r²SCAN+rVV10 was typically 35 to 45% narrower than by G₀W₀ in our tests."], "caution": "Some of these results are doubtful; see the notes after them.", "values": {"sites": {"C1": {"Vzz_1e21_V_per_m2": 4.0, "asymmetry": 0.47}, "C2": {"Vzz_1e21_V_per_m2": 2.89, "asymmetry": 0.21}, "C3": {"Vzz_1e21_V_per_m2": -3.55, "asymmetry": 0.24}, "C4": {"Vzz_1e21_V_per_m2": 2.33, "asymmetry": 0.16}, "C5": {"Vzz_1e21_V_per_m2": 3.48, "asymmetry": 0.95}, "C6": {"Vzz_1e21_V_per_m2": -3.16, "asymmetry": 0.8}, "C7": {"Vzz_1e21_V_per_m2": 5.25, "asymmetry": 0.07}, "C8": {"Vzz_1e21_V_per_m2": 1.87, "asymmetry": 0.18}, "C9": {"Vzz_1e21_V_per_m2": -1.59, "asymmetry": 0.62}, "C10": {"Vzz_1e21_V_per_m2": 2.62, "asymmetry": 0.15}, "C11": {"Vzz_1e21_V_per_m2": 5.12, "asymmetry": 0.07}, "C12": {"Vzz_1e21_V_per_m2": -3.18, "asymmetry": 0.89}, "C13": {"Vzz_1e21_V_per_m2": 3.79, "asymmetry": 0.29}, "H1": {"Vzz_1e21_V_per_m2": 2.64, "asymmetry": 0.07, "isotope": "2H", "quadrupole_coupling_size_MHz": 0.182, "highest_NQR_line_MHz": 0.14}, "H2": {"Vzz_1e21_V_per_m2": 2.87, "asymmetry": 0.07, "isotope": "2H", "quadrupole_coupling_size_MHz": 0.198, "highest_NQR_line_MHz": 0.152}, "H3": {"Vzz_1e21_V_per_m2": 2.77, "asymmetry": 0.09, "isotope": "2H", "quadrupole_coupling_size_MHz": 0.192, "highest_NQR_line_MHz": 0.148}, "H4": {"Vzz_1e21_V_per_m2": 2.89, "asymmetry": 0.07, "isotope": "2H", "quadrupole_coupling_size_MHz": 0.199, "highest_NQR_line_MHz": 0.153}, "H5": {"Vzz_1e21_V_per_m2": 2.69, "asymmetry": 0.1, "isotope": "2H", "quadrupole_coupling_size_MHz": 0.186, "highest_NQR_line_MHz": 0.144}, "H6": {"Vzz_1e21_V_per_m2": 2.72, "asymmetry": 0.1, "isotope": "2H", "quadrupole_coupling_size_MHz": 0.188, "highest_NQR_line_MHz": 0.146}, "H7": {"Vzz_1e21_V_per_m2": 2.77, "asymmetry": 0.08, "isotope": "2H", "quadrupole_coupling_size_MHz": 0.191, "highest_NQR_line_MHz": 0.147}, "H8": {"Vzz_1e21_V_per_m2": 2.74, "asymmetry": 0.08, "isotope": "2H", "quadrupole_coupling_size_MHz": 0.189, "highest_NQR_line_MHz": 0.146}, "H9": {"Vzz_1e21_V_per_m2": 2.77, "asymmetry": 0.09, "isotope": "2H", "quadrupole_coupling_size_MHz": 0.191, "highest_NQR_line_MHz": 0.148}, "H10": {"Vzz_1e21_V_per_m2": 2.8, "asymmetry": 0.06, "isotope": "2H", "quadrupole_coupling_size_MHz": 0.194, "highest_NQR_line_MHz": 0.148}, "H11": {"Vzz_1e21_V_per_m2": 2.87, "asymmetry": 0.04, "isotope": "2H", "quadrupole_coupling_size_MHz": 0.198, "highest_NQR_line_MHz": 0.151}, "O1": {"Vzz_1e21_V_per_m2": 17.2, "asymmetry": 0.81, "isotope": "17O", "quadrupole_coupling_size_MHz": 10.7, "highest_NQR_line_MHz": 2.91}, "O2": {"Vzz_1e21_V_per_m2": 15.3, "asymmetry": 0.37, "isotope": "17O", "quadrupole_coupling_size_MHz": 9.45, "highest_NQR_line_MHz": 2.77}, "O3": {"Vzz_1e21_V_per_m2": -14.9, "asymmetry": 0.02, "isotope": "17O", "quadrupole_coupling_size_MHz": 9.21, "highest_NQR_line_MHz": 2.76}, "O4": {"Vzz_1e21_V_per_m2": -14.8, "asymmetry": 0.04, "isotope": "17O", "quadrupole_coupling_size_MHz": 9.16, "highest_NQR_line_MHz": 2.75}, "O5": {"Vzz_1e21_V_per_m2": 15.7, "asymmetry": 0.44, "isotope": "17O", "quadrupole_coupling_size_MHz": 9.69, "highest_NQR_line_MHz": 2.81}, "Br": {"Vzz_1e21_V_per_m2": 75.0, "asymmetry": 0.09, "Vzz_axis": "towards a neighbouring C", "isotope": "79Br", "quadrupole_coupling_size_MHz": 560, "highest_NQR_line_MHz": 280}}}, "structure": {"cell": {"a": 6.118, "b": 9.488, "c": 10.783, "alpha": 102.82, "beta": 101.62, "gamma": 92.85}, "sites": [["C", "2i", -0.007, 0.0155, 0.3357], ["C", "2i", 0.0172, 0.5085, 0.2289], ["C", "2i", 0.0319, 0.7661, 0.3096], ["C", "2i", 0.0733, 0.372, 0.7081], ["C", "2i", 0.1429, 0.9914, 0.8015], ["C", "2i", 0.2141, 0.5286, 0.186], ["C", "2i", 0.2115, 0.8737, 0.972], ["C", "2i", 0.2384, 0.7857, 0.2745], ["C", "2i", 0.2411, 0.0446, 0.3476], ["C", "2i", 0.3286, 0.6646, 0.2106], ["C", "2i", 0.3361, 0.6429, 0.5699], ["C", "2i", 0.3415, 0.1956, 0.3932], ["C", "2i", 0.3547, 0.9296, 0.3135], ["H", "2i", 0.0657, 0.8991, 0.5968], ["H", "2i", 0.0644, 0.5997, 0.7863], ["H", "2i", 0.136, 0.7799, 0.9956], ["H", "2i", 0.2243, 0.3845, 0.6722], ["H", "2i", 0.1623, 0.6499, 0.5778], ["H", "2i", 0.1978, 0.9735, 0.042], ["H", "2i", 0.3459, 0.5952, 0.4698], ["H", "2i", 0.3874, 0.8646, 0.9703], ["H", "2i", 0.421, 0.5784, 0.6333], ["H", "2i", 0.484, 0.6802, 0.1795], ["H", "2i", 0.4671, 0.0588, 0.6822], ["O", "2i", 0.0611, 0.1173, 0.6304], ["O", "2i", 0.0861, 0.8766, 0.8439], ["O", "2i", 0.2387, 0.2976, 0.4301], ["O", "2i", 0.2851, 0.0887, 0.8622], ["O", "2i", 0.4406, 0.7902, 0.6109], ["Br", "2i", 0.3247, 0.3652, 0.0899]], "relaxed_in": "r²SCAN+rVV10", "starting_structure": "a measured one from the Crystallography Open Database"}, "ground_state": {"method": "r²SCAN+rVV10", "program": "dft", "energy_above_hull_meV_per_atom": 271, "magnetic_order": "none"}, "notes_on_the_results": {"notes": ["By Löwdin's projections, Br's p orbital along the axis of Vzz holds 1.19 electrons, and the two across it 1.95 each on average. These counts move charge from anions to cations, so they compare only between sites with like neighbours, and to about 0.03 electron. In our tests such counts followed large changes of a gradient, but not always those of about 10%.", "Where the asymmetry is near 1, Vzz's sign and axis say little.", "The remaining notes are on the crystal's structure and ground state.", "Its volume ends 7% smaller than in the measured structure from which it began. The calculation leaves out thermal and zero-point expansion."]}, "run_times": {"this_property": ["r²SCAN+rVV10 single point with electric field gradients (60 atoms, 72 k-points): 36 s on 16 vCPUs (Intel Xeon).", "r²SCAN+rVV10 single point (60 atoms, 72 k-points): 27 s on 16 vCPUs (AMD EPYC).", "Together these used 17 vCPU-minutes."]}}